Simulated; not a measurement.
{"formula": "PbO", "space_group": "Aem2", "property": "band gap", "method": {"name": "HSE06, without phonons or spin–orbit coupling, but for the values that name the coupling", "program": "dft", "known_error": "In our tests on 56 compounds of Tl, Pb or Bi, HSE06 without spin–orbit coupling missed the measured gap by 0.5 eV on average, and was usually too wide."}, "notes": ["HSE06's band edges were sought on its k-mesh, at points where the ground state's bands lie at or near their edges, and where its own levels pointed to a narrower gap. So a place that symmetry doesn't fix is usually taken from those bands, and is only rough.", "The change that spin–orbit coupling makes to the gap is from HSE06 made self-consistent with it.", "In our tests on 16 gaps under 4 eV, HSE06 with the coupling was 0.2 eV narrower than measured on average, and it can be 1 eV narrower in an ionic crystal.", "Coordinates of k are in the reciprocal axes of the conventional cell."], "caution": "The crystal's structure or ground state is in some doubt; see the notes after the results.", "values": {"band_gap_eV": 2.56, "gap_type": "indirect", "valence_top_at": "Γ", "conduction_bottom_at": "near k = (0.5, 0.39, 0.39)", "least_direct_gap_eV": 2.81, "least_direct_gap_at": "near k = (0.5, 0.37, 0.39)", "band_gap_with_spin_orbit_eV": 2.37, "least_direct_gap_with_spin_orbit_eV": 2.6}, "measured": ["Measured on PbO (phase not stated): band gap 2.8 eV.", "Measured on PbO (α-PbO litharge, tetragonal, P4/nmm): band gap 1.92 eV.", "Measured on PbO (P4/nmm): smallest direct gap 2.84 eV (300 K, optical absorption)."], "structure": {"cell": {"a": 6.057, "b": 4.871, "c": 5.07}, "sites": [["Pb", "4c", 0.229, 0.25, 0], ["O", "4c", 0.1344, 0.25, 0.4441]], "relaxed_in": "r²SCAN+rVV10", "starting_structure": "a calculated one from the Open Quantum Materials Database"}, "ground_state": {"method": "r²SCAN+rVV10", "program": "dft", "energy_above_hull_meV_per_atom": 36, "band_gap_eV": 2.06, "band_gap_with_spin_orbit_eV": 1.87, "magnetic_order": "none"}, "notes_on_the_results": {"notes": ["The remaining notes are on the crystal's structure and ground state.", "The crystal's relaxation began in space group C2 with 4 atoms in the primitive cell, and ended within 0.03 Å of the higher symmetry of space group Aem2.", "The crystal lies 36 meV per atom above another structure of this formula, a measured one (COD 9012701) in space group P4/nmm."]}, "run_times": {"this_property": ["HSE06 single point with band energies, 2 runs (4 atoms, bands at 3 k-points): 8 s (75 k-points) and 11 s (128 k-points) on 16 vCPUs (AMD EPYC).", "HSE06+SOC single point with band energies (4 atoms, 75 k-points, bands at 3 k-points): 34 s on 16 vCPUs (AMD EPYC).", "Together these used 14 vCPU-minutes."]}}